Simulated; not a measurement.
{"formula": "ZnGa2O4", "space_group": "Fd-3m", "property": "surface energy and band edges", "of": {"face": "(1 0 0)", "termination": "half a plane of Zn, with 2 O at 0.94 Å beneath it as cut"}, "method": {"name": "r²SCAN on a slab, with HSE06 for the band edges that are marked so", "program": "dft", "known_error": "In our tests on ten faces, ionisation energies were on average 0.4 eV off in HSE06 and 0.8 in r²SCAN, and up to 1.1 and 1.7 too low (MgO), and seven faces' affinities 0.3 and 0.4 eV off on average, and up to 0.9 and 1.2; the surface energy is untested."}, "notes": ["The band edges are the crystal's own, and leave out the face's states in the gap.", "The cut leaves half of one plane on each side, and a face that ends in a whole plane can have very different values.", "The cut breaks 11.5 Ga–O (1.99 Å) and 5.8 Zn–O (1.97 Å) bonds per nm², for the two new faces together.", "The slab is bare and stoichiometric. A learned potential (PET-OMat) chose its cut and starting positions, from which r²SCAN relaxed it, with its middle held. A reconstruction may have been missed.", "The remaining notes are on the crystal's structure and ground state.", "The gap in r²SCAN is typically 20 to 30% too narrow, by our tests."], "caution": "The crystal's structure or ground state is in some doubt; see the notes after the results.", "values": {"surface_energy_J_per_m2": 1.38, "ionisation_energy_eV": 6.83, "electron_affinity_eV": 3.6, "ionisation_energy_hse06_eV": 7.55, "electron_affinity_hse06_eV": 3.15, "gap_at_face_eV": 2.74, "filled_surface_states_above_valence_top_eV": 0.49, "tensile_surface_stress_averaged_over_directions_N_per_m": 0.7, "outer_atoms_move_out_from_slab_middle_A": {"Zn": -0.62}}, "structure": {"origin_choice": 2, "cell": {"a": 8.328}, "sites": [["Zn", "8a", 0.125, 0.125, 0.125], ["Ga", "16d", 0.5, 0.5, 0.5], ["O", "32e", 0.2616, 0.2616, 0.2616]], "relaxed_in": "r²SCAN", "starting_structure": "a calculated one from the Materials Project", "slab": {"atoms": 140, "thickness_A": 20.8, "surface_cell": {"a": 8.33, "b": 8.33, "gamma": 90.0}}}, "ground_state": {"method": "r²SCAN", "program": "dft", "energy_above_hull_meV_per_atom": 0, "magnetic_order": "none"}, "notes_on_the_results": {"notes": ["The remaining notes are on the crystal's structure and ground state.", "Learned potentials relaxed some other structures of this formula and put them higher, and DFT didn't calculate them, so one may still be lower."]}, "run_times": {"this_property": ["The learned potential PET-OMat, first guess at the structure, which DFT may not use (14 atoms): 12 s on 4 vCPUs (Intel Xeon).", "The learned potential PET-OMat, screening and relaxations of candidate slabs, 3 runs (at most 128 atoms): from 1.8 min (1 face) to 4.2 min (8 faces) on 16 vCPUs (Intel Xeon), summing to 7.9 min.", "r²SCAN relaxation in a fixed cell, 6 runs (cell with vacuum): from 69 s (56 atoms, 6 k-points, 5 steps) to 8.1 min (140 atoms, 12 k-points, 4 steps) on 16 vCPUs (AMD EPYC), summing to 29 min.", "r²SCAN single point, 8 runs (cell with vacuum): from 28 s (56 atoms, 12 k-points) to 3.1 min (140 atoms, 9 k-points) on 16 vCPUs (AMD EPYC), summing to 11 min.", "r²SCAN single point, 4 runs: from 6 s (28 atoms, 54 k-points) to 78 s (56 atoms, 6 k-points, cell with vacuum) on 4 vCPUs (AMD EPYC), summing to 1.9 min.", "r²SCAN single point with band energies, 3 runs (cell with vacuum): from 4.2 min (84 atoms, 12 k-points, bands at 22 k-points) to 20 min (140 atoms, 9 k-points, bands at 16 k-points) on 16 vCPUs, summing to 40 min.", "r²SCAN single point with band energies (14 atoms, 4×4×4 k-mesh, bands at 1 k-point): 2 s on 4 vCPUs (AMD EPYC).", "HSE06 single point with band energies (14 atoms, 4×4×4 k-mesh, bands at 1 k-point): 53 s on 16 vCPUs (AMD EPYC).", "HSE06 single point, 3 runs (cell with vacuum): from 13 min (56 atoms, 6 k-points) to 57 min (84 atoms, 6 k-points) on 16 vCPUs (AMD EPYC), summing to 2.0 h.", "Together these used 56 vCPU-hours.", "These runs were for 3 cuts of its faces together."]}}